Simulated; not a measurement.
{"material": "A free film of tetragonal (P4₂/nmc) Hf0.5Zr0.5O2 with (001) faces, 12 layers of cations thick, at its crystal's own lattice, bare", "series": ["A free film of tetragonal (P4₂/nmc) Hf0.5Zr0.5O2 with (001) faces, at its crystal's own lattice, bare. What changes is the thickness.", "A free film of a compound in the phase tetragonal (P4₂/nmc) with (001) faces, 12 layers of cations thick, at its crystal's own lattice, bare. What changes is the compound.", "A free film of Hf0.5Zr0.5O2 with faces that come from the fluorite cube's {100}, 12 layers of cations thick, at its crystal's own lattice, bare. What changes is the phase and its face."], "method": "Plane-wave PAW DFT in VASP 6.6.1, with static nuclei and a 600 eV cutoff, on a neutral periodic film of Zr12Hf12O48 with 14 Å of vacuum and a dipole correction. It was cut from the crystal's r²SCAN+rVV10 structure (indexed on a cell of 3.580, 3.580 and 5.181 Å at 90.0°, 90.0° and 90.0°), with a face of 5.063 × 5.063 Å at 90.0°. Hf and Zr fill alternate planes, which cross the film. Energies are on a 2×2 k-mesh that is shifted off Γ. Levels are on a 2×2 one with Γ, which can miss a band's edge, and so are HSE06's energies, as differences from r²SCAN+rVV10's. One-shot HSE06 is HSE06's energy and levels on r²SCAN+rVV10's orbitals, without self-consistency. There is no vibrational energy, substrate or electrode. The learned potential PET-MAD, with an electrostatic term of ours, relaxed 149 arrangements of a face on 1 cut between the layers of cations, with the inside held, and then 14 whole films. It also relaxed 5 starts made from the forms that like films take at another thickness or strain, in a smaller cell or in a like compound, or from its own with Hf and Zr exchanged. With steps from PET-MAD, r²SCAN+rVV10 relaxed 1 structure. No larger cell was searched, and no other phase unless this film or a like one fell into it. Every atom was free, with no symmetry. The other functionals' values are single points on that structure and on its crystal's. By our own marks, a film keeps its phase if at most a twentieth of its middle layers' bonds break, as few are new, and as vectors they lie within 0.3 Å of the crystal's on average, and keep 40% of the differences between their lengths. A bond that moves by over 1.2 Å counts as broken.", "known_errors": ["r²SCAN+rVV10's bare surface energies, as means over Wulff shapes, against 17 measured on oxides, nearly all by calorimetry on powders: 28% off on average (our mark is 25%), and 7 are too large in size; the changes between them are 79% off (mark 50%), and 37 of 49 go the right way. This missed our marks. The measurements disagree too: monoclinic ZrO2 has 3.45 J/m² by its heat of solution (Radha et al., 2009), and 1.93 by that of adsorbing water (Drazin and Castro, 2015).", "r²SCAN+rVV10's shifts of the outer atoms, against 18 from diffraction on TiO2, Al2O3, MgO and ZnO: 64% off on average (our mark is 40%), and 12 are too large in size; 16 of 18 have the right sign. This missed our marks.", "The crystals' ionisation energies in HSE06, one-shot or self-consistent, against 9 from photoemission on oxides and GaN: 7% off on average (our mark is 10%), and 3 are too large in size; the changes between them are 71% off (mark 50%), and 24 of 27 go the right way. This missed our marks.", "A search with twice the effort, from another seed, found a lower form, by over 0.02 J/m², in 0 of 40 bare films that keep their phase. The largest gain was 0.00 J/m², or 0% of their mean surface energy.", "The records give the forms so found, but a film with no such start may have missed as much.", "In PBEsol, Quantum ESPRESSO's energies for each area differ from VASP's by 1.1% on average, in 82 of our bare films.", "On average over the 306 of our bare Hf0.5Zr0.5O2 films that had both, one-shot HSE06 differs from self-consistent HSE06 by 0.2% in the energy for each area, +0.05 eV (+0.6%) in the ionisation energy and +0.13 eV (+2.4%) in the gap."], "thickness_at_the_crystal's_density_nm": 3.11, "r²SCAN+rVV10_phase": "Of the 80 bonds that its middle has as cut, it has broken 0, and it has made 0 new. As vectors they lie 0.01 Å from the crystal's, and have 101% of the differences between their lengths. The coordination there is 6.7. So it keeps its phase.", "energies": {"about": "The film's energy over that of its crystal, for the area of its two faces, so it's their mean.", "surface_energy_J_per_m2": {"r²SCAN+rVV10": 1.704, "r²SCAN": 1.429, "PBEsol": 1.394, "LDA": 1.698, "one-shot HSE06": 1.299, "spread_as_percent_of_the_main_value": 24}, "the_compound's_usual_phase": "monoclinic (P2₁/c)", "the_film's_energy_over_that_phase's_crystal_meV_per_cation": {"r²SCAN+rVV10": 321.8, "r²SCAN": 304.2, "PBEsol": 292.6, "LDA": 310.9, "one-shot HSE06": 298.7}, "its_own_crystal's_part_of_that_meV_per_cation": {"r²SCAN+rVV10": 94.5, "r²SCAN": 113.7, "PBEsol": 106.7, "LDA": 84.5, "one-shot HSE06": 125.5}}, "r²SCAN+rVV10_stress": {"about": "The film's stress beyond its crystal's, as the mean of its two faces. It's positive where a face would shrink, and x is along the cell's first axis.", "surface_stress_N_per_m": {"xx": 2.02, "yy": 2.11, "xy": -6.04}}, "levels_eV": {"the_top's_vacuum_over_the_bottom's": {"r²SCAN+rVV10": 0.0, "r²SCAN": 0.0, "PBEsol": 0.0, "LDA": 0.0}, "about_the_edges": "Against the vacuum beside each face. The film's own edges are its last filled and first empty levels, wherever in the film they lie. The crystal's edges are those of the bulk, placed by the mean potential at the middle layers' cations, so they leave out surface states and confinement.", "the_film's_own_edges": {"r²SCAN+rVV10": {"top": {"ionisation_energy": 7.62, "electron_affinity": 3.56}, "bottom": {"ionisation_energy": 7.62, "electron_affinity": 3.56}, "gap": 4.06}, "one-shot HSE06": {"top": {"ionisation_energy": 8.39, "electron_affinity": 3.09}, "bottom": {"ionisation_energy": 8.39, "electron_affinity": 3.09}, "gap": 5.3}}, "the_crystal's_edges": {"r²SCAN+rVV10": {"top": {"ionisation_energy": 8.3, "electron_affinity": 3.49}, "bottom": {"ionisation_energy": 8.3, "electron_affinity": 3.49}, "gap": 4.81}, "one-shot HSE06": {"top": {"ionisation_energy": 9.01, "electron_affinity": 2.98}, "bottom": {"ionisation_energy": 9.01, "electron_affinity": 2.97}, "gap": 6.03}}}, "r²SCAN+rVV10_structure": {"about": "Coordinations are Hoppe's effective ones, with their weighted bond lengths. An anion's charge is Bader's, with its hydrogens'. A face's anions are those down to 1.2 Å under its outer layer of cations.", "space_group_within_0.05_A": "P-1", "its_cut_leaves_two_like_faces": true, "the_crystal": {"coordination": 6.7, "bond_A": 2.15, "bader_charge_e": 2.68, "anions": ["8 O on 4 cations at 2.22 Å, -1.34 e"]}, "layers_of_cations_from_the_top": {"coordination": [4.7, 5.9, 6.4, 6.6, 6.7, 6.7, 6.7, 6.7, 6.6, 6.4, 5.9, 4.7], "bond_A": [2.05, 2.113, 2.137, 2.145, 2.148, 2.149, 2.149, 2.148, 2.145, 2.137, 2.113, 2.05], "bader_charge_e": [2.59, 2.66, 2.67, 2.68, 2.68, 2.68, 2.68, 2.68, 2.68, 2.67, 2.66, 2.59]}, "spacings_between_them_A": [2.634, 2.609, 2.596, 2.591, 2.59, 2.59, 2.59, 2.591, 2.596, 2.609, 2.634], "their_changes_from_the_crystal's_percent": [1.7, 0.7, 0.2, 0.0, 0.0, 0.0, 0.0, 0.0, 0.2, 0.7, 1.7], "each_face's_anions_and_any_foreign_ones_inside": {"top": ["2 O on 2 cations at 2.02 Å, -1.26 e", "2 O on 4 cations at 2.24 Å, -1.33 e"], "bottom": ["2 O on 2 cations at 2.02 Å, -1.26 e", "2 O on 4 cations at 2.24 Å, -1.33 e"]}, "cell_A": [[5.063, 0.0, 0.0], [0.0, 5.063, 0.0], [0.0, 0.0, 44.5]], "fractional_positions": {"O": "0.7472 0.2520 0.8428; 0.2396 0.7605 0.8428; 0.7382 0.7530 0.8007; 0.2474 0.2604 0.8006; 0.7541 0.2486 0.7843; 0.2324 0.7637 0.7843; 0.7443 0.7512 0.7400; 0.2469 0.2562 0.7400; 0.2429 0.7541 0.7265; 0.7489 0.2527 0.7265; 0.7478 0.7544 0.6809; 0.2448 0.2515 0.6809; 0.7474 0.2547 0.6686; 0.2453 0.7516 0.6686; 0.7473 0.7523 0.6224; 0.2450 0.2561 0.6224; 0.2447 0.7562 0.6105; 0.7475 0.2525 0.6105; 0.7471 0.7558 0.5641; 0.2452 0.2524 0.5640; 0.2445 0.7524 0.5524; 0.7478 0.2556 0.5524; 0.7475 0.7521 0.5058; 0.2449 0.2552 0.5058; 0.2449 0.7551 0.4942; 0.7475 0.2521 0.4942; 0.7477 0.7553 0.4476; 0.2444 0.2521 0.4476; 0.2451 0.7520 0.4360; 0.7470 0.2554 0.4359; 0.7473 0.7515 0.3895; 0.2448 0.2553 0.3895; 0.7474 0.2514 0.3776; 0.2449 0.7551 0.3776; 0.2460 0.2507 0.3314; 0.7482 0.7538 0.3314; 0.2458 0.7505 0.3191; 0.7486 0.2535 0.3191; 0.7493 0.7505 0.2735; 0.2436 0.2521 0.2735; 0.2475 0.7538 0.2600; 0.7451 0.2487 0.2600; 0.7572 0.7441 0.2157; 0.2355 0.2595 0.2157; 0.2508 0.7558 0.1994; 0.7417 0.2481 0.1993; 0.7500 0.7476 0.1572; 0.2424 0.2562 0.1572", "Zr": "0.4934 0.5061 0.8228; 0.4957 0.0036 0.7627; 0.4959 0.5034 0.7039; 0.4955 0.0039 0.6455; 0.4960 0.5043 0.5874; 0.4964 0.0038 0.5291; 0.4962 0.5036 0.4709; 0.4961 0.0036 0.4127; 0.4960 0.5033 0.3545; 0.4972 0.0020 0.2961; 0.4966 0.5016 0.2373; 0.4962 0.0020 0.1772", "Hf": "0.9934 0.0062 0.8205; 0.9960 0.5035 0.7623; 0.9958 0.0034 0.7038; 0.9955 0.5038 0.6455; 0.9960 0.0042 0.5872; 0.9964 0.5038 0.5291; 0.9962 0.0036 0.4709; 0.9962 0.5036 0.4127; 0.9960 0.0034 0.3545; 0.9973 0.5021 0.2962; 0.9967 0.0015 0.2377; 0.9962 0.5020 0.1795"}}, "run_times": ["a crystal's r²SCAN+rVV10 relaxation in VASP, with steps from PET-MAD, 2 runs (12 atoms): 255 to 258 s each on 16 vCPUs (AMD EPYC).", "a search of the faces with the learned potential PET-MAD, 2 runs (72 atoms): 302 to 489 s each on 16 vCPUs (AMD EPYC, Intel Xeon).", "a film's r²SCAN+rVV10 relaxation in VASP, with steps from PET-MAD (72 atoms): 1,585 s on 32 vCPUs (Intel Xeon).", "relaxations with the learned potential PET-MAD, 2 runs (72 atoms): 71 to 79 s each on 8 vCPUs (AMD EPYC).", "a film's single points in VASP, in r²SCAN+rVV10, r²SCAN, PBEsol and the LDA, with Bader's charges by critic2 (72 atoms): 1,516 s on 32 vCPUs (AMD EPYC).", "a film's one-shot HSE06 single point in VASP, after one in r²SCAN+rVV10 (72 atoms): 1,315 s on 16 vCPUs (AMD EPYC).", "a crystal's single points in VASP, in r²SCAN+rVV10, r²SCAN, PBEsol and the LDA, with Bader's charges by critic2 (12 atoms): 248 s on 8 vCPUs (AMD EPYC).", "a crystal's one-shot HSE06 single point in VASP, after one in r²SCAN+rVV10, 3 runs (12 atoms): 81 to 210 s each on 8 vCPUs (AMD EPYC, Intel Xeon).", "a crystal's single points in VASP, in r²SCAN+rVV10, r²SCAN, PBEsol and the LDA, with Bader's charges by critic2, 2 runs (12 atoms): 173 to 322 s each on 16 vCPUs (AMD EPYC)."]}